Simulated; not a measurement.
{"formula": "Ba4Ir6O19", "space_group": "I23", "property": "vacancy", "of": {"defect": "Ba vacancy", "charge": 0}, "method": {"name": "r²SCAN supercell, relaxed in a fixed cell", "program": "dft", "known_error": "In 25 pure metals the vacancy's energy was 0.3 eV from the measured one on average and up to 1.1 eV off; no alloy or metallic compound was checked, and of magnetic compounds only two oxides, whose O vacancies were 0.3 and 0.9 eV too high."}, "notes": ["It is in an antiferromagnetic supercell of 58 atoms that repeats every 8.2 Å.", "In the compound the chemical potential of Ba is at most its element's, and wherever it is lower, the vacancy costs less by as much.", "The values leave out spin–orbit coupling.", "The remaining notes are on the crystal's structure and ground state.", "Without a U, r²SCAN can turn an insulating oxide or halide with moments into a metal.", "The magnetic orders were compared without spin–orbit coupling, which is strong on Ir, and can change which is lowest.", "r²SCAN can give a metal moments that are too large, or that the real one lacks, and can choose the wrong order."], "caution": "The crystal's structure or ground state is in some doubt; see the notes after the results.", "values": {"formation_energy_with_its_atom_put_in_its_element_eV": 8.61, "the_same_with_no_atom_moved_eV": 9.07, "element_as": "bcc Ba (space group Im-3m)", "change_of_net_moment_muB": 0.9}, "structure": {"cell": {"a": 9.435}, "sites": [["Ba", "8c", 0.1544, 0.1544, 0.1544], ["Ir", "12e", 0.1597, 0.5, 0], ["O", "2a", 0, 0, 0], ["O", "12d", 0.3634, 0, 0], ["O", "24f", 0.0093, 0.2962, 0.6533]], "relaxed_in": "r²SCAN", "starting_structure": "a guess, made by putting other elements into another crystal's structure, and relaxing or resizing it with learned potentials"}, "ground_state": {"method": "r²SCAN", "program": "dft", "energy_above_hull_meV_per_atom": 0, "magnetic_order": "antiferromagnetic"}, "notes_on_the_results": {"notes": ["A magnetic order or a slight distortion makes its Ba atoms unlike, and this is the cheapest that was calculated.", "Relaxing moves the nearest atoms: 7 O by up to 0.31 Å outwards.", "A learned potential (PET-OMat) gave DFT its first guesses, and found no other low minimum by pushing the atoms around this vacancy. DFT also started from the undistorted crystal, and that gave the form that counts. Also relaxed: another Ba, 0.03 eV higher (its largest move is O's 0.50 Å); Ba from its first guess, 0.04 eV higher (its largest move is O's 0.45 Å).", "The remaining notes are on the crystal's structure and ground state.", "Spin–orbit coupling takes the ground state's density of states at the Fermi level from 0.28 to 0.46 per eV per atom.", "By the formula's charges, its Ir has four 5d electrons, and in an octahedron spin–orbit coupling usually leaves such an ion with no moment (J = 0). So the real crystal may well have no moments on Ir, and no order of them. In our tests K₂OsBr₆ and Ba₂YIrO₆ kept their moments even with the coupling, though both are really non-magnetic (Warzanowski et al., doi:10.1103/PhysRevB.108.125120, 2023; and Hammerath et al., arXiv:1707.06027, 2017).", "Spin–orbit coupling takes the ground state's largest spin moment from 0.44 to 0.22 μB."]}, "run_times": {"this_property": ["The learned potential PET-OMat, relaxations of a supercell with a vacancy (57 atoms, 2 defect positions): 80 s on 16 vCPUs (AMD EPYC).", "r²SCAN relaxation in a fixed cell, 7 runs (18 k-points, spin-polarised): from 70 s (57 atoms, 5 steps) to 4.3 min (57 atoms, 7 steps) on 16 vCPUs, summing to 16 min.", "r²SCAN single point, 8 runs (spin-polarised): from 42 s (58 atoms, 18 k-points) to 23 min (57 atoms, 180 k-points) on 16 vCPUs, summing to 62 min.", "Together these used 21 vCPU-hours.", "Its runs, timed or not, include those on the perfect crystal, but not any shared ones behind its element's energy."]}}